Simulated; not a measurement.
{"formula": "Y3Sc3ReTe2", "space_group": "P-62m", "property": "electric field gradients and quadrupole couplings", "method": {"name": "r²SCAN", "program": "dft", "known_error": "In our tests on 74 crystals, 83 quadrupole couplings of various elements lay typically 10% from the measured ones, and within 25% four times in five, though small ones can be far off."}, "notes": ["The gradients are for atoms at rest. Vzz is the tensor's principal value of largest size. A coupling is the size of eQVzz/h, for the isotope's tabulated quadrupole moment Q (Stone, IAEA, INDC(NDS)-0833, 2021). The gradients are calculated with harder PAW data than usual, which can change the gradients at elements other than Re by about a tenth.", "Spin–orbit coupling is left out, which can move the gradients at and beside Re and Te. In our tests it moved some heavy elements' by next to nothing, and Bi's in Bi₂Se₃ by over half."], "caution": "Some of these results are doubtful; see the notes after them.", "values": {"sites": {"Y": {"Vzz_1e21_V_per_m2": -7.56, "asymmetry": 0.33}, "Sc": {"Vzz_1e21_V_per_m2": -2.34, "asymmetry": 0.82, "isotope": "45Sc", "quadrupole_coupling_size_MHz": 12.5, "highest_NQR_line_MHz": 2.48}, "Re": {"Vzz_1e21_V_per_m2": 19.4, "asymmetry": 0.0, "Vzz_axis": "along c", "isotope": "187Re", "quadrupole_coupling_size_MHz": 909, "highest_NQR_line_MHz": 273}, "Te": {"Vzz_1e21_V_per_m2": -7.48, "asymmetry": 0.0}}}, "structure": {"cell": {"a": 7.926, "c": 4.118}, "sites": [["Y", "3f", 0.3911, 0, 0], ["Sc", "3g", 0.7741, 0, 0.5], ["Re", "1a", 0, 0, 0], ["Te", "2d", "1/3", "2/3", 0.5]], "relaxed_in": "r²SCAN", "starting_structure": "a calculated one from the Open Quantum Materials Database"}, "ground_state": {"method": "r²SCAN", "program": "dft", "energy_above_hull_meV_per_atom": 0, "magnetic_order": "none"}, "notes_on_the_results": {"notes": ["By Löwdin's projections, Re's d orbitals hold 6.29 electrons, and dxy + dx²−y² − (dxz + dyz)/2 − dz² is 0.00, with z along the axis of Vzz. These counts move charge from anions to cations, so they compare only between sites with like neighbours, and to about 0.03 electron. A positive imbalance makes Vzz more positive, but uneven p orbitals, which aren't counted, often outweigh it.", "At Y, Sc and Te, a coarser mesh of k-points may change the gradient by up to a quarter, or by 0.04 × 10²¹ V/m² where it is small.", "Where the asymmetry is near 1, Vzz's sign and axis say little."]}, "run_times": {"this_property": ["r²SCAN single point with electric field gradients (9 atoms, 2,420 k-points, 800 eV cutoff): 92 s on 16 vCPUs (Intel Xeon).", "r²SCAN single point with electric field gradients (9 atoms, 1,024 k-points, 800 eV cutoff): 3.3 min on 4 vCPUs (Intel Xeon).", "r²SCAN single point (9 atoms, 588 k-points): 46 s on 4 vCPUs (Intel Xeon).", "Together these used 41 vCPU-minutes."]}}